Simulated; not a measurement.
{"reaction": "[Ce(C₂H₅O₇P₂)(H₂O)₆] ⇌ [Ce(C₂H₄O₇P₂)(H₂O)₄]⁻ + 2 H₂O + H⁺", "what": "Loss of a proton from Ce(III) with 1 × 1-hydroxyethane-1,1-diphosphonate, at a net charge of 0", "ligand": {"name": "1-hydroxyethane-1,1-diphosphonate", "as_a_neutral_molecule": "C₂H₈O₇P₂", "SMILES_without_its_movable_protons,_and_with_its_donors_numbered": "[O-:1]P([O-:2])(=[O:3])C(C)([O-:7])P([O-:4])([O-:5])=[O:6]"}, "about": "An equilibrium in water at 25 °C and infinite dilution, of the sort that decides what wet etches, cleans and polishes dissolve and keep in solution. A complex here has one central atom, and is given in its lowest form found, with whatever number of bound waters that has. Ions and ligands are crossed to fill series, so many of these species would really precipitate, polymerise or react further, or form too slowly to be seen, and none of that is considered.", "series": ["Loss of a proton from M(III) with 1 × 1-hydroxyethane-1,1-diphosphonate, at a net charge of 0", "Loss of a proton from Ce(III) with 1 × L, at a net charge of 0", "Loss of a proton from Ce(III) with n × 1-hydroxyethane-1,1-diphosphonate, at a net charge of +2 − 2n", "Loss of a proton from Ce(III) with 1 × 1-hydroxyethane-1,1-diphosphonate, at a net charge of q"], "method": {"solvent": "There are two models of the water, both inside a continuum. The fuller one gives each solute 12 explicit outer waters, beyond any that are bound to its centre. The other has no outer waters. The continuum has no hydrogen bonds, and hydrates small or highly charged ions too weakly, so without outer waters a reaction that neutralises charge is often too favourable by many powers of ten.", "structures": "The learned potential OrbMol-v2, with a cheap continuum and corrections from DFT, searched the number of bound waters, the donors, the protons' places, the shape and the conformation. The lowest forms were then relaxed in B3LYP-D4 by PySCF, in C-PCM water with SMD's radii, with def2-SVP on H to F, def2-TZVP on heavier atoms (less the main groups' f functions), and diffuse functions on N, chalcogens and halogens. They were ranked by their free energy in ωB97M-V, the main method, less 8 kJ/mol for each bound water, which is our estimate of its gain from outer waters. The lowest was given outer waters, as were any close second and any likely form with one or two more bound waters, which may last only among outer ones. The lowest of those was then taken, by that method and the potential's vibrations, or by DFT's own where those were in doubt. It's used in every method. The model with no outer waters uses the form from which that cluster was begun, which needn't be its own lowest. Except under its clusters, a species is described below as it is with no outer waters.", "outer_waters": "The learned potential searched about 250 arrangements of the outer waters on that form, and B3LYP-D4 relaxed the whole of the likeliest cluster in which the solute keeps its protons and ligands. Its vibrations are from one-sided differences of DFT's forces, less the potential's estimate of their anharmonic error. A solute X has the chemical potential of X(H₂O)₁₂, less that of (H₂O)₁₂ at a twelfth of the liquid's concentration. One minimum so stands for the liquid's many arrangements. Bound waters may come off as it relaxes, which leaves more than 12 outer ones, and those further ones are subtracted at water's own chemical potential. The solute's conformation isn't searched again among the waters, so it may keep an inner hydrogen bond that they would really open. A free ligand, or an ion with only water's ligands, usually has the mean of two or three independent searches. Any CCSD(T) value with outer waters is ωB97M-V's, plus what CCSD(T) changes in the reaction without them, in which each proton is for this counted as H₃O⁺ less H₂O. There is none if a species has another form among the waters.", "free_energies": "All methods share the terms for nuclear motion: a rigid rotor with B3LYP-D4's unscaled harmonic vibrations, from differences of its forces, with Grimme's free-rotor entropy for modes under about 100 cm⁻¹. Small imaginary wavenumbers, which waters' nearly free turns often give, count as real. The terms include the spin's multiplicity and the symmetry number, which for a complex and its clusters is that of its donors on the nearest ideal polyhedron, halved if it's chiral and its ligand isn't. A linear complex has the whole molecule's, if that is larger. Other forms, conformers and orbital degeneracy aren't counted. Solutes are at 1 mol/L, and water is the pure liquid.", "stand_ins": "So it searched again, with a closed-shell element standing in for the centre, for the forms and outer waters of [Ce(C₂H₅O₇P₂)(H₂O)₆], and for the forms and outer waters of [Ce(C₂H₄O₇P₂)(H₂O)₄]⁻. DFT relaxed both results with the real element, and the second was taken if it was clearly lower or a new form.", "further_searches": "DFT also relaxed a form of [Ce(C₂H₄O₇P₂)(H₂O)₄]⁻ that was taken from a like ion or from a second search, and compared it with outer waters.", "energies": "Final energies are single points by PySCF, in the def2-TZVPD basis with density fitting, in SMD's continuum of water at 25 °C, with SMD18's radii for Br and I and at least 2 Å for each metal. Elements past Kr have def2's scalar-relativistic core potentials, and there is no other relativity, no spin–orbit coupling and no counterpoise correction. The second continuum is C-PCM, with 1.2 times the van der Waals radii (1.32 Å for H, and at least 2.4 Å for metals) and no surface tensions. The values in a vacuum are on the same structures. There most ions with two or more negative charges don't bind their last electrons, which only the basis holds in. Ce has def2-TZVP, with no diffuse functions. Open shells are unrestricted. Several fillings of the centre's open shell were tried where its levels lie close. ", "water": "With outer waters, a water molecule's chemical potential is the step from (H₂O)₁₂ to (H₂O)₁₃, by the means of about 16 searches of each. Without them, it's that of one molecule in the continuum, at 55.34 mol/L.", "protons": "With outer waters, the proton's chemical potential is calculated, as the step from (H₂O)₁₂ to H⁺(H₂O)₁₂. Without them it isn't calculated: its hydration free energy is −1112.5 kJ/mol, which Tissandier and colleagues derived from measurements (as given by Kelly, Cramer and Truhlar, J. Phys. Chem. B 111, 408).", "properties": "Charges, spins and Wiberg's bond orders are of ωB97M-V's orbitals in SMD, in intrinsic atomic orbitals that are built on the free atoms' Hartree–Fock orbitals. The frontier levels are that calculation's too, where the lowest empty one is often a diffuse state, and the dipole is about the centre of mass.", "tests": "Of 464 species that were searched again with twice the starts, 13 came out over 14 kJ/mol lower with outer waters, which is 2.5 powers of ten in a constant, and 13 as much higher. The largest fall was 25 kJ/mol. Of 925 searches of outer waters on ions that had several, 1 ended over 25 kJ/mol above their middle one, or the lower of two. Such a stray is left out, but wouldn't be noticed in a complex with a ligand, which nearly always has only one. In 189 reactions with no outer waters, ωB97M-V/def2-QZVPPD was 2.9 kJ/mol from the main method on average (4.2% of their free energies' mean size). In 189 reactions with no outer waters, ωB97M-V by Psi4 was 0.9 kJ/mol from the main method on average (1.3% of their free energies' mean size).", "runs": "The runs below include those on rival forms, whose warnings needn't apply to the forms that are used."}, "results": [{"model": "with 12 outer waters", "equation": "[Ce(C₂H₅O₇P₂)(H₂O)₆] ⇌ [Ce(C₂H₄O₇P₂)(H₂O)₄]⁻ + 2 H₂O + H⁺", "known_error": "Against 183 pKa values of complexes and oxoacids that were measured, or follow from measured constants, ωB97M-V's values with 12 outer waters were 1.6 powers of ten off on average (26% of their mean size), with a mean error of −0.3. The other methods' average misses were: PBE0-D3(BJ) 2.2, r²SCAN-D4 2.6, CCSD(T) 2.1 (on 81). Between like-charged cases that differ only in the ion or the ligand, the 1548 changes were off by 55% of their measured mean size, and 90% of the 1221 of a power of ten or more had the right sign. Within one oxidation state, the 563 changes were off by 80% of their measured mean size, and 85% of the 362 of a power of ten or more had the right sign. The check of ωB97M-V, whose marks were 2 powers of ten, 50% and 85%, was missed. For the 50 with this case's charges, the mean error was −1.0, with a standard deviation of 2.2. For the 4 with this ligand, the mean error was +0.4. Too few have this ion to give an error for those.", "scatter": "Independent searches of one solute's outer waters scatter by about 6 kJ/mol, which here is a standard deviation of about 1.4 in the value.", "pKa": {"ωB97M-V": 5.7, "PBE0-D3(BJ)": 3.9, "r²SCAN-D4": 4.1}, "agreement": "The 3 methods agree in sign, and span 1.8, or 32% of ωB97M-V's value. They share the structures and the model of the water, whose errors aren't in that spread."}, {"model": "with no outer waters", "equation": "[Ce(C₂H₅O₇P₂)(H₂O)₆] ⇌ [Ce(C₂H₄O₇P₂)(H₂O)₄]⁻ + 2 H₂O + H⁺", "known_error": "Against 184 pKa values of complexes and oxoacids that were measured, or follow from measured constants, ωB97M-V's values with no outer waters were 3.7 powers of ten off on average (61% of their mean size), with a mean error of −1.6. The other methods' average misses were: PBE0-D3(BJ) 3.7, r²SCAN-D4 3.6, LC-ωPBE-D3(BJ) 3.8, CCSD(T) 4.3 (on 98). Between like-charged cases that differ only in the ion or the ligand, the 1583 changes were off by 91% of their measured mean size, and 87% of the 1256 of a power of ten or more had the right sign. Within one oxidation state, the 564 changes were off by 118% of their measured mean size, and 85% of the 363 of a power of ten or more had the right sign. The check of ωB97M-V, whose marks were 2 powers of ten, 50% and 85%, was missed. For the 51 with this case's charges, the mean error was −1.4, with a standard deviation of 3.9. For the 4 with this ligand, the mean error was +0.4. Too few have this ion to give an error for those.", "pKa": {"ωB97M-V": 8.8, "PBE0-D3(BJ)": 11.3, "r²SCAN-D4": 10.7, "LC-ωPBE-D3(BJ)": 10.5}, "agreement": "The 4 methods agree in sign, and span 2.5, or 28% of ωB97M-V's value. They share the structures and the model of the water, whose errors aren't in that spread.", "in_another_continuum": {"ωB97M-V in C-PCM": 14.9}}], "free_energy's_parts_kJ_per_mol": {"ωB97M-V energy in a vacuum": 1532.4, "ωB97M-V SMD solvation": -260.9, "the protons' cited hydration": -1112.5, "B3LYP-D4 nuclear motion, with spin and symmetry": -108.5, "total with no outer waters": 50.5, "ωB97M-V change to the model with outer waters": -17.8, "total with 12 outer waters": 32.7}, "species": [{"species": "[Ce(C₂H₅O₇P₂)(H₂O)₆]", "spin": "doublet", "spins_tried": ["doublet"], "ωB97M-V_⟨S²⟩": 0.75, "coordination_number": 8, "shape": "dodecahedral", "bonds_to_the_centre": [{"donor": "phosphoryl O of C₂H₅O₇P₂", "B3LYP-D4_lengths_Å": [2.346, 2.382], "ωB97M-V_bond_orders": [0.57, 0.51]}, {"donor": "H₂O", "B3LYP-D4_lengths_Å": [2.615, 2.62, 2.625, 2.636, 2.639, 2.643], "ωB97M-V_bond_orders": [0.28, 0.28, 0.27, 0.28, 0.26, 0.26]}], "ωB97M-V_charges_e": {"Ce": 1.42, "C₂H₅O₇P₂": -2.18, "H₂O, on average": 0.13}, "ωB97M-V_spin_on_the_centre": 1.01, "the_ligands'_movable_protons_are_on": {"alcohol O": 1, "phosphoryl O": 1}, "most_positive_proton": {"on": "O", "ωB97M-V_charge_e": 0.427, "B3LYP-D4_bond_length_Å": 0.97}, "ωB97M-V_levels_eV": {"highest filled": -8.599, "lowest empty": 0.394}, "ωB97M-V_dipole_D": 32.05, "ωB97M-V_SMD_solvation_energy_kJ_per_mol": -483.0, "B3LYP-D4_zero_point_energy_kJ_per_mol": 629.6, "symmetry_number": 1.0, "searched": {"relaxations by the learned potential": 1148, "constitutions ranked by DFT": 133, "forms that DFT began to relax": 30}, "other_forms": [{"form": "[Ce(C₂H₅O₇P₂)(H₂O)₇]", "spin": "doublet", "shape": "capped square antiprismatic", "donors": {"phosphoryl O of C₂H₅O₇P₂": 2, "H₂O": 7}, "the_ligands'_movable_protons_are_on": {"alcohol O": 1, "phosphoryl O": 1}, "free_energy_above_it_with_no_outer_waters_kJ_per_mol": {"ωB97M-V": 15.7, "PBE0-D3(BJ)": 18.7, "r²SCAN-D4": 14.9, "LC-ωPBE-D3(BJ)": 23.0}}, {"form": "[Ce(C₂H₅O₇P₂)(H₂O)₅]", "spin": "doublet", "shape": "capped trigonal prismatic", "donors": {"phosphoryl O of C₂H₅O₇P₂": 2, "H₂O": 5}, "the_ligands'_movable_protons_are_on": {"alcohol O": 1, "phosphoryl O": 1}, "free_energy_above_it_with_no_outer_waters_kJ_per_mol": {"ωB97M-V": 2.8, "PBE0-D3(BJ)": -2.5, "r²SCAN-D4": 5.5, "LC-ωPBE-D3(BJ)": -3.4}}], "B3LYP-D4_harmonic_wavenumbers_cm⁻¹": "28 38 52 64 71 75 82 92 95 103 108 115 117 123 131 140 149 158 167 186 190 193 197 209 217 222 222 227 235 244 250 253 258 281 286 294 298 301 323 330 343 352 357 375 378 396 397 419 429 462 475 482 518 521 532 547 632 774 786 815 835 894 913 948 991 1026 1079 1089 1119 1128 1156 1249 1292 1380 1436 1442 1561 1563 1571 1572 1601 1610 3036 3101 3119 3142 3189 3363 3743 3752 3758 3759 3760 3810 3812 3832 3835 3839 3840", "B3LYP-D4_atoms_Å": "Ce 0.000 0.000 0.000; O -1.747 0.745 -1.377; P -2.788 1.880 -1.236; O -3.758 1.929 -2.390; O -2.079 3.215 -0.934; C -3.729 1.487 0.334; C -5.020 2.303 0.410; O -4.040 0.075 0.297; P -2.665 1.811 1.819; O -1.367 1.024 1.661; O -3.410 1.573 3.094; O -2.340 3.380 1.686; H -4.810 3.382 0.387; H -5.564 2.078 1.341; H -5.667 2.057 -0.444; O -1.966 -1.701 0.324; O 0.575 -2.279 -1.146; O 0.460 2.566 -0.388; O 2.375 0.695 0.876; O 0.670 -1.577 2.007; O 1.373 0.404 -2.222; H -4.700 -0.122 0.981; H -2.144 3.566 0.720; H -2.755 -1.102 0.350; H -1.937 -2.127 1.194; H 0.920 -2.250 -2.052; H -0.204 -2.856 -1.186; H -0.449 2.915 -0.611; H 0.717 3.018 0.429; H 2.982 -0.033 1.083; H 2.875 1.289 0.295; H 0.278 -1.294 2.848; H 0.379 -2.497 1.894; H 0.944 0.065 -3.023; H 1.412 1.366 -2.345", "forms_compared_with_outer_waters": {"about": "Each is from its own search, and as DFT left it. Their free energies are by ωB97M-V and B3LYP-D4's vibrations, since the learned potential's were in doubt here.", "forms": [{"form": "[Ce(C₂H₅O₇P₂)(H₂O)₆]", "spin": "doublet", "shape": "dodecahedral", "donors": {"phosphoryl O of C₂H₅O₇P₂": 2, "H₂O": 6}, "the_ligands'_movable_protons_are_on": {"alcohol O": 1, "phosphoryl O": 1}, "free_energy_kJ_per_mol": 0}, {"form": "[Ce(C₂H₅O₇P₂)(H₂O)₆]", "spin": "doublet", "shape": "square antiprismatic", "donors": {"phosphoryl O of C₂H₅O₇P₂": 2, "H₂O": 6}, "the_ligands'_movable_protons_are_on": {"alcohol O": 1, "phosphoryl O": 1}, "free_energy_kJ_per_mol": 11}]}, "its_clusters_with_outer_waters": [{"hydrogen_bonds_given_to_the_outer_waters": 9, "hydrogen_bonds_taken_from_them": 9, "ωB97M-V_charge_on_them_e": 0.05, "B3LYP-D4_bonds_to_the_centre_Å": {"phosphoryl O of C₂H₅O₇P₂": [2.391, 2.41], "H₂O": [2.586, 2.602, 2.616, 2.641, 2.641, 2.655]}, "ωB97M-V_chemical_potential_less_that_with_no_outer_waters_kJ_per_mol": -28.9}], "the_first_cluster's_B3LYP-D4_atoms_Å": "Ce 0.000 0.000 0.000; O -1.851 0.720 -1.332; P -3.025 1.704 -1.125; O -3.970 1.724 -2.306; O -2.497 3.084 -0.700; C -3.939 1.057 0.372; C -5.308 1.728 0.513; O -4.093 -0.358 0.182; P -2.905 1.376 1.879; O -1.540 0.740 1.700; O -3.627 0.975 3.143; O -2.758 2.977 1.902; H -5.216 2.821 0.586; H -5.825 1.364 1.414; H -5.925 1.488 -0.365; O -1.804 -1.847 0.145; O 0.935 -2.264 -0.877; O 0.113 2.633 -0.174; O 2.306 0.907 0.838; O 0.769 -1.570 1.979; O 1.247 0.454 -2.299; H -4.492 -0.769 0.991; H -2.591 3.281 0.958; H -2.637 -1.320 0.070; H -1.883 -2.282 1.025; H 1.849 -2.093 -1.198; H 0.422 -2.537 -1.680; H -0.822 2.925 -0.335; H 0.408 2.995 0.697; H 2.891 0.188 1.189; H 2.826 1.387 0.176; H 0.302 -1.467 2.849; H 0.549 -2.466 1.678; H 0.592 0.243 -2.998; H 1.465 1.414 -2.408; O -4.767 -1.483 2.609; H -3.975 -2.063 2.663; H -4.450 -0.632 2.990; O 1.676 3.131 -2.311; H 2.566 3.402 -2.040; H 1.141 3.105 -1.477; O -3.290 0.992 -4.822; H -4.001 0.412 -5.134; H -3.557 1.253 -3.899; O -0.779 3.271 4.046; H -1.047 2.440 4.499; H -1.460 3.385 3.356; O -1.091 -0.282 -3.679; H -1.759 0.059 -4.314; H -1.432 0.065 -2.811; O -0.588 -2.876 -3.065; H -0.099 -3.291 -3.791; H -0.813 -1.965 -3.389; O 1.284 3.210 2.215; H 0.613 3.112 2.933; H 1.682 2.330 2.072; O -1.781 0.847 5.098; H -2.552 0.873 4.469; H -2.162 0.860 5.989; O -2.330 -2.872 2.673; H -2.271 -3.819 2.867; H -1.742 -2.426 3.330; O -0.613 -1.458 4.297; H -0.208 -1.899 5.058; H -1.015 -0.618 4.645; O 3.498 -1.283 1.867; H 2.561 -1.526 2.057; H 3.918 -1.176 2.733; O 3.341 -1.283 -1.899; H 3.865 -0.936 -1.161; H 2.699 -0.565 -2.114"}, {"species": "[Ce(C₂H₄O₇P₂)(H₂O)₄]⁻", "spin": "doublet", "spins_tried": ["doublet"], "ωB97M-V_⟨S²⟩": 0.751, "coordination_number": 7, "shape": "irregular, and nearest to pentagonal bipyramidal", "bonds_to_the_centre": [{"donor": "phosphoryl O of C₂H₄O₇P₂", "B3LYP-D4_lengths_Å": [2.345, 2.402, 2.566], "ωB97M-V_bond_orders": [0.58, 0.52, 0.35]}, {"donor": "H₂O", "B3LYP-D4_lengths_Å": [2.6, 2.604, 2.607, 2.643], "ωB97M-V_bond_orders": [0.3, 0.28, 0.28, 0.26]}], "ωB97M-V_charges_e": {"Ce": 1.49, "C₂H₄O₇P₂": -2.97, "H₂O, on average": 0.12}, "ωB97M-V_spin_on_the_centre": 1.01, "the_ligands'_movable_protons_are_on": {"alcohol O": 1}, "most_positive_proton": {"on": "O", "ωB97M-V_charge_e": 0.429, "B3LYP-D4_bond_length_Å": 0.971}, "ωB97M-V_levels_eV": {"highest filled": -8.583, "lowest empty": 0.448}, "ωB97M-V_dipole_D": 32.48, "ωB97M-V_SMD_solvation_energy_kJ_per_mol": -682.3, "B3LYP-D4_zero_point_energy_kJ_per_mol": 472.1, "symmetry_number": 0.5, "searched": {"relaxations by the learned potential": 1176, "constitutions ranked by DFT": 144, "forms that DFT began to relax": 33}, "other_forms": [{"form": "[Ce(C₂H₅O₇P₂)(OH)(H₂O)₅]⁻", "spin": "doublet", "shape": "square antiprismatic", "donors": {"phosphoryl O of C₂H₅O₇P₂": 2, "H₂O": 5, "OH": 1}, "the_ligands'_movable_protons_are_on": {"alcohol O": 1, "phosphoryl O": 1}, "free_energy_above_it_with_no_outer_waters_kJ_per_mol": {"ωB97M-V": 25.0, "PBE0-D3(BJ)": 21.7, "r²SCAN-D4": 16.0, "LC-ωPBE-D3(BJ)": 30.8}}, {"form": "[Ce(C₂H₅O₇P₂)(OH)(H₂O)₃]⁻", "spin": "doublet", "shape": "octahedral", "donors": {"phosphoryl O of C₂H₅O₇P₂": 2, "OH": 1, "H₂O": 3}, "the_ligands'_movable_protons_are_on": {"phosphoryl O": 1, "alcohol O": 1}, "free_energy_above_it_with_no_outer_waters_kJ_per_mol": {"ωB97M-V": 11.8, "PBE0-D3(BJ)": 4.9, "r²SCAN-D4": 9.1, "LC-ωPBE-D3(BJ)": 8.3}}, {"form": "[Ce(C₂H₅O₇P₂)(OH)(H₂O)₄]⁻", "spin": "doublet", "shape": "capped octahedral", "donors": {"phosphoryl O of C₂H₅O₇P₂": 2, "OH": 1, "H₂O": 4}, "the_ligands'_movable_protons_are_on": {"phosphoryl O": 1, "alcohol O": 1}, "free_energy_above_it_with_no_outer_waters_kJ_per_mol": {"ωB97M-V": 27.8, "PBE0-D3(BJ)": 21.6, "r²SCAN-D4": 20.0, "LC-ωPBE-D3(BJ)": 31.0}}], "B3LYP-D4_harmonic_wavenumbers_cm⁻¹": "29 39 49 58 68 71 80 88 92 119 126 145 164 180 187 196 207 217 224 232 234 243 246 258 268 276 282 295 303 306 340 351 360 366 379 387 395 464 481 502 521 537 551 574 618 640 783 902 916 925 955 982 1009 1068 1084 1103 1128 1145 1306 1373 1436 1443 1563 1565 1573 1610 3018 3030 3110 3132 3574 3656 3752 3757 3808 3812 3830 3835", "B3LYP-D4_atoms_Å": "Ce 0.000 0.000 0.000; O -1.804 -0.842 -1.240; P -2.920 -1.804 -0.742; O -3.791 -2.306 -1.882; O -3.676 -1.145 0.413; C -2.062 -3.346 -0.115; C -2.961 -4.085 0.883; O -1.817 -4.193 -1.263; P -0.407 -2.981 0.643; O 0.522 -2.466 -0.481; O 0.091 -4.200 1.375; O -0.650 -1.729 1.536; H -2.532 -5.071 1.114; H -3.967 -4.236 0.460; H -3.065 -3.523 1.822; O 1.024 0.251 -2.382; O -2.171 0.944 1.075; O 0.782 1.509 1.977; O 2.502 -0.774 0.356; H -2.549 -4.021 -1.884; H 1.880 -0.195 -2.490; H 0.457 -0.119 -3.078; H -2.821 0.194 0.904; H -2.119 1.035 2.039; H 0.095 1.760 2.614; H 1.507 1.149 2.514; H 3.155 -0.438 -0.277; H 2.242 -1.660 0.027", "forms_compared_with_outer_waters": {"about": "Each is from its own search, and as DFT left it. Their free energies are by ωB97M-V and B3LYP-D4's vibrations, since the learned potential's were in doubt here.", "forms": [{"form": "[Ce(C₂H₄O₇P₂)(H₂O)₄]⁻", "spin": "doublet", "shape": "capped trigonal prismatic", "donors": {"phosphoryl O of C₂H₄O₇P₂": 3, "H₂O": 4}, "the_ligands'_movable_protons_are_on": {"alcohol O": 1}, "free_energy_kJ_per_mol": 0}, {"form": "[Ce(C₂H₅O₇P₂)(OH)(H₂O)₄]⁻", "spin": "doublet", "shape": "capped trigonal prismatic", "donors": {"phosphoryl O of C₂H₅O₇P₂": 2, "H₂O": 4, "OH": 1}, "the_ligands'_movable_protons_are_on": {"alcohol O": 1, "phosphoryl O": 1}, "free_energy_kJ_per_mol": 19}, {"form": "[Ce(C₂H₅O₇P₂)(OH)(H₂O)₃]⁻", "spin": "doublet", "shape": "octahedral", "donors": {"phosphoryl O of C₂H₅O₇P₂": 2, "OH": 1, "H₂O": 3}, "the_ligands'_movable_protons_are_on": {"phosphoryl O": 1, "alcohol O": 1}, "free_energy_kJ_per_mol": 53}]}, "its_clusters_with_outer_waters": [{"hydrogen_bonds_given_to_the_outer_waters": 7, "hydrogen_bonds_taken_from_them": 10, "ωB97M-V_charge_on_them_e": -0.3, "B3LYP-D4_bonds_to_the_centre_Å": {"phosphoryl O of C₂H₄O₇P₂": [2.415, 2.445, 2.576], "H₂O": [2.552, 2.568, 2.598, 2.624]}, "ωB97M-V_chemical_potential_less_that_with_no_outer_waters_kJ_per_mol": -71.8}], "the_first_cluster's_B3LYP-D4_atoms_Å": "Ce 0.000 0.000 0.000; O -2.049 -0.714 -1.127; P -3.176 -1.623 -0.573; O -4.193 -2.000 -1.636; O -3.782 -0.972 0.676; C -2.393 -3.252 -0.091; C -3.225 -3.973 0.972; O -2.311 -4.053 -1.288; P -0.664 -2.984 0.484; O 0.158 -2.473 -0.705; O -0.114 -4.244 1.136; O -0.735 -1.780 1.458; H -2.849 -4.998 1.101; H -4.282 -4.025 0.668; H -3.169 -3.460 1.941; O 1.137 0.139 -2.281; O -2.046 1.072 1.190; O 0.799 1.582 1.858; O 2.395 -0.865 0.634; H -3.094 -3.831 -1.824; H 1.947 -0.423 -2.257; H 0.508 -0.319 -2.889; H -2.749 0.381 1.091; H -1.859 1.134 2.153; H 0.270 1.435 2.674; H 1.749 1.487 2.105; H 2.834 -1.114 -0.215; H 2.358 -1.702 1.167; O 1.672 -5.856 -0.195; H 2.403 -5.976 0.429; H 1.016 -5.297 0.291; O 1.905 -3.835 -2.151; H 2.038 -4.612 -1.566; H 1.189 -3.338 -1.669; O -1.072 1.029 3.805; H -1.276 0.077 4.001; H -1.363 1.539 4.576; O -1.661 -1.625 3.937; H -2.639 -1.594 3.810; H -1.314 -1.706 3.007; O 3.462 1.025 2.270; H 3.254 0.309 1.621; H 4.069 1.623 1.808; O 3.289 -1.547 -1.862; H 4.182 -1.518 -2.233; H 2.942 -2.468 -2.012; O -0.939 -1.188 -3.539; H -0.642 -2.110 -3.568; H -1.378 -1.092 -2.650; O -4.343 -1.460 3.258; H -4.161 -1.321 2.292; H -4.748 -0.632 3.556; O -0.777 -4.392 3.864; H -1.121 -3.490 4.026; H -0.549 -4.383 2.907; O -3.731 -1.474 -4.270; H -3.936 -1.658 -3.318; H -2.764 -1.338 -4.255; O 2.327 -3.198 2.078; H 1.487 -3.646 1.825; H 2.233 -3.014 3.025; O -5.677 0.975 0.504; H -5.184 1.792 0.668; H -4.989 0.264 0.530"}], "run_times": ["a search by a learned potential (OrbMol-v2, with a cheap continuum), with single points by B3LYP-D4 in C-PCM water in PySCF, 2 runs (37 to 41 atoms): 2,310 to 2,830 s each on 16 vCPUs (AMD EPYC).", "relaxation of the likeliest forms by B3LYP-D4 in C-PCM water, in PySCF, 11 runs (28 to 41 atoms): 741 to 7,759 s each on 32 vCPUs (AMD EPYC, Intel Xeon).", "a search by a learned potential (OrbMol-v2, with a cheap continuum), with single points and forces by B3LYP-D4 in C-PCM water in PySCF, 4 runs (37 to 41 atoms): 3,942 to 5,152 s each on 16 vCPUs (AMD EPYC).", "a search by a learned potential (OrbMol-v2, with a cheap continuum and a closed-shell stand-in for the centre), with single points by B3LYP-D4 in C-PCM water in PySCF, 2 runs (40 to 41 atoms): 3,641 to 4,654 s each on 16 vCPUs (Intel Xeon).", "a search by a learned potential, with no result as it passed its time limit: 5,404 s on 16 vCPUs (AMD EPYC).", "a search by a learned potential (OrbMol-v2, with a cheap continuum and a closed-shell stand-in for the centre), with single points and forces by B3LYP-D4 in C-PCM water in PySCF (41 atoms): 4,925 s on 32 vCPUs (Intel Xeon).", "a search by a learned potential (OrbMol-v2, with a cheap continuum), with single points by B3LYP-D4 in C-PCM water in PySCF (3 atoms): 18 s on 8 vCPUs (AMD EPYC).", "relaxation of the likeliest forms by B3LYP-D4 in C-PCM water, in PySCF (3 atoms): 17 s on 4 vCPUs (AMD EPYC).", "vibrations by B3LYP-D4 in C-PCM water, in PySCF (3 atoms): 5 s on 4 vCPUs (AMD EPYC).", "def2-TZVPD single points in PySCF, in four functionals in SMD water, and in ωB97M-V also in C-PCM and a vacuum (3 atoms): 11 s on 4 vCPUs (AMD EPYC).", "def2-TZVPD single points in PySCF, in four functionals in SMD water, and in ωB97M-V also in C-PCM and a vacuum, 15 runs (31 to 38 atoms): 1,220 to 2,167 s each on 16 vCPUs (AMD EPYC, Intel Xeon).", "def2-TZVPD single points in PySCF, in four functionals in SMD water, and in ωB97M-V also in C-PCM and a vacuum, 12 runs (22 to 29 atoms): 1,201 to 2,752 s each on 8 vCPUs (AMD EPYC, Intel Xeon).", "vibrations by B3LYP-D4 in C-PCM water, in PySCF, 16 runs (28 to 38 atoms): 952 to 1,986 s each on 32 vCPUs (AMD EPYC, Intel Xeon).", "a search of outer waters by a learned potential (OrbMol-v2, with a cheap continuum), 6 runs (64 to 74 atoms): 1,260 to 2,163 s each on 32 vCPUs (AMD EPYC).", "relaxation with outer waters by B3LYP-D4 in C-PCM water, in PySCF, 10 runs (64 to 74 atoms): 2,887 to 6,076 s each on 32 vCPUs (AMD EPYC, Intel Xeon).", "a search of outer waters by a learned potential (OrbMol-v2, with a cheap continuum), with a closed-shell stand-in for the centre, 6 runs (64 to 74 atoms): 1,119 to 2,670 s each on 32 vCPUs (AMD EPYC, Intel Xeon).", "def2-TZVPD single points in PySCF, in three functionals in SMD water, 6 runs (64 to 74 atoms): 1,760 to 2,339 s each on 60 vCPUs (AMD EPYC, Intel Xeon).", "vibrations with outer waters by B3LYP-D4 in C-PCM water, in PySCF, 52 runs (64 to 74 atoms): 3,086 to 8,322 s each on 32 vCPUs (AMD EPYC, Intel Xeon).", "a search by a learned potential (OrbMol-v2, with a cheap continuum and a closed-shell stand-in for the centre), with single points and forces by B3LYP-D4 in C-PCM water in PySCF, 2 runs (37 to 40 atoms): 4,042 to 4,230 s each on 16 vCPUs (AMD EPYC, Intel Xeon).", "relaxation of the likeliest forms by B3LYP-D4 in C-PCM water, in PySCF (28 atoms): 1,949 s on 16 vCPUs (AMD EPYC).", "a search for forms with more bound waters by a learned potential (OrbMol-v2, with a cheap continuum), with single points by B3LYP-D4 in C-PCM water in PySCF (37 atoms): 489 s on 16 vCPUs (AMD EPYC).", "relaxation with outer waters in PySCF, with no result as it ran out of memory, 2 runs: 409 to 585 s each on 32 vCPUs (AMD EPYC).", "relaxation with outer waters by B3LYP-D4 in C-PCM water, in PySCF, 2 runs (73 atoms): 3,482 to 4,577 s each on 60 vCPUs (AMD EPYC, Intel Xeon).", "vibrations with outer waters in PySCF, with no result as it ran out of memory, 10 runs: 554 to 1,463 s each on 32 vCPUs (AMD EPYC, Intel Xeon).", "vibrations with outer waters by B3LYP-D4 in C-PCM water, in PySCF, 10 runs (70 atoms): 2,345 to 5,167 s each on 60 vCPUs (AMD EPYC, Intel Xeon)."]}